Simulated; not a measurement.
{"title": "A matched pair for the selective deposition of Mo: Mo(CO)₆, with BuNH₂ as the inhibitor, on Mo(110) and on SiO₂", "precursor": "Mo(CO)₆ [hexacarbonylmolybdenum]", "inhibitor": "BuNH₂ [butylamine]", "co-reactant": "H₂ [hydrogen]", "series": ["Selective deposition: Mo(CO)₆ [hexacarbonylmolybdenum], after each inhibitor, on two surfaces. The first is bare Mo(110), and the second is amorphous SiO₂ with 4.1 OH per nm²"], "method": "Plane-wave PAW DFT, on periodic slabs. Learned potentials quenched any glass and proposed the poses and paths, and r²SCAN+rVV10 refined the lowest, so it gives the structures, bond lengths and charges. The other functionals' energies are single points on those structures, with hybrids only where the slab has a gap. A lower pose or path may exist, and only a few sorts of first reaction were searched. On a layer those were up to three sorts at what is left of the surface, and one attack on the inhibitor.", "known_errors": "Such calculations failed our test of whether they predict a measured selectivity. A kinetic rule, which we fixed beforehand, turned their energies into a call of growth on one surface, on the other, or with no selectivity. It was right for 22 of 50 published cases (44%), where always saying “no selectivity” is right for 25. Of the 25 selective cases it got 6 and had 3 backwards, and it called 9 of the other 25 selective. Where all the functionals agreed it was right for 19 of 38. On 24 further cases it got 11, as does that same guess. This tests the slabs, the energies and that rule together, and says nothing of any one energy's accuracy. The simpler comparisons of rates that are given here weren't tested themselves, and neither they nor the methods' agreement should be read as a forecast of whether or where a film grows. Each surface is one small, ideal patch, which is taken to stay as it is. A rate is that of the most reactive site that was found, however scarce, so a face with few such sites can seem as reactive as one with many. Steps, grain boundaries, dirt, later reactions, the precursor's decomposition in the gas and the growth of nuclei are left out, so a ratio of first steps' rates isn't a film's selectivity. This method's transition states missed our check against measurements: r²SCAN+rVV10 put 18 of 19, mostly of small molecules on silicon and metals, lower against the gas than experiments do, and was off by 0.38 eV on average (76% of their mean size, or 3.7 decades in a rate at 250 °C), and rev-vdW-DF2 by 0.30 eV (59%). A second check judged r²SCAN+rVV10's mean errors by pass marks that we fixed beforehand. Its measurements are mostly of small molecules, and its desorptions mostly of weakly bound ones, near 200 K. The 55 free-energy barriers to desorption from metals were 22% off, mostly too high, which passes, but is no better than guessing one value for all (rev-vdW-DF2 was 30% off, mostly too low, and misses). Without Au and Ag r²SCAN+rVV10's error is 32%, which would miss. The 31 on bare oxides and graphite were 18% off, which passes (rev-vdW-DF2 was 29% off, and misses). The 20 prefactors of desorption were 1.5 decades off, mostly too high, which only just passes, but is no better than guessing one value for all. The 16 free-energy barriers to a first reaction on metals were 26% off, mostly too low, which misses (rev-vdW-DF2 was 26% off, mostly too low, and misses). The 14 free-energy barriers to a layer's decomposition on metals were 51% off, mostly too high, which misses, and is no better than guessing one value for all (rev-vdW-DF2 was 50% off, and misses). The worst was four times too high, in a perfect layer that left its fragments no free site, and 3 more layers gave no value. The 10 chances that a precursor reacts at a collision were 4.2 decades off, too high in 8, which misses, and is no better than guessing one value for all (rev-vdW-DF2 was 4.0 decades off, too high in 8, and misses). About half of those references are our estimates from the dose that saturates a face, whereas the calculation is for its best site. The 12 chances that H₂ or CH₄ reacts at a collision with a metal were 1.6 decades off, too high in 12, which passes (rev-vdW-DF2 was 1.0 decades off, too high in 10, and passes). The 43 full layers' densities were 27% off, which misses. On metals the outcome was right for 42 of 43 molecules that react on heating, and 18 of 27 that leave whole, which misses. Another 5 of its slowest cases hadn't ended. No rate was checked for a precursor of Mo, Ru or Hf, on a native oxide, or for any precursor on a layer. The SiO₂ slab isn't in its lowest form. The values here count from the slab as it was prepared, unless they say otherwise.", "definitions": "Energies are electronic ones, in eV, with no zero-point term. A binding energy, a top and a reaction energy count from the surface and the molecule apart, and are negative where they lie lower. A reaction's top is its highest saddle, or what stands in for one, and its products may lie higher still. Its barrier is that top above the whole molecule's bound state, as it's given. No barrier was searched between that state and the gas or a path's start, so the desorption barrier is taken as the binding's size. A reaction's values are those of the site where its path was followed, and its product may lie lower at another. A table of the fastest reaction's rates takes each method's own fastest at each temperature. But on a layer each reaction's way in from the gas was followed too, and gives the top where it's the harder step. A layer's loss counts from the intact layer, with any co-reactant apart. It's that of one of the better-held molecules, so a weaker one may go sooner, and the last ones later. A method that has no value for it is given r²SCAN+rVV10's in the fates. Those and the uptakes are a freshly dosed layer's, before any co-reactant. A star marks what is bound to the surface, and ·H a molecule or ligand that has taken up a hydrogen.", "rates": {"about": "Rates are by transition-state theory, from each named method's energies on r²SCAN+rVV10's structures, with a value for each temperature. The spread is the range of the methods' logarithms. rev-vdW-DF2 and optB88-vdW are close kin, so their agreement shows little. Gases are ideal, with their translation, rigid rotation, symmetry number and spin. Calculated vibrations are r²SCAN+rVV10's harmonic ones, of the whole molecule and of the surface's light atoms that it engages. A small imaginary one counts as real, and any under 50 cm⁻¹ is raised to that. Estimated vibrations come from a rule of ours, which turns a gas's rigid motions into soft vibrations and is fitted to calculated ones, so their prefactors are only typical ones. On 919 calculated states, most of them outside that fit, it misses the free energy's thermal part by 12% on average (about 13-fold in a rate at 280 °C), and by far more with bulky ligands, so it's shifted to match a like calculated state where there is one. For a bulky precursor that is bonded or reacting on an insulator's layer, that shift instead comes from fits of ours to how tightly its structure is held, made on about 4,000 calculated states. With each face left out in turn, they miss those states' thermal part by 5% on average (about threefold in a rate at 250 °C). They're less sure in the most crowded states, and at a top that is no saddle. On a conductor's layer the same fits are used, and are less sure, since they were made on insulators. They're corrected there by half of their mean miss on the clean face, for that precursor or else for others. Every site is taken to cover 0.2 nm², to match the calculated one, to ignore its neighbours and to trap each molecule that strikes it while it's empty. Desorption follows from that by detailed balance. “At once” marks a constant over kT/h, about 10¹³ s⁻¹, where this theory fails and no spread is given. A reaction's rate is how fast an unreacted site is converted for good, if that were its only reaction. A product can fall back until its by-product leaves, or until a further step uses it up, which is assumed to take a second. Only the time that a site spends unreacted is counted, so a rate can exceed that step's. A layer's group that leaves as a molecule counts as lost only once it's in the gas. An H atom that splits off an arriving molecule on a metal is assumed not to return. The rate includes the wait for a molecule, so it can't exceed the collisions, and methods that all reach that limit may still differ on the barrier. Tunnelling, other conformers and a weakly bound molecule's free gliding are left out, so the spread isn't the whole error. These are single steps on an ideal face, and not rates of growth.", "celsius": [150, 250, 350], "pressures_Pa": {"precursor": 10, "inhibitor": 100, "co-reactant": 100}}, "surfaces": {"Mo(110)": {"is": "bare Mo(110)", "work_function_eV": {"r²SCAN+rVV10": 4.74}}, "SiO₂": {"is": "amorphous SiO₂ with 4.1 OH per nm²", "note": "This is one patch of 1.5 nm² of one glass, whose sites differ from each other and from other patches'. It has strained small rings, and hollows about 5 Å deep.", "slab's_band_edges_from_the_vacuum_eV": {"r²SCAN+rVV10": {"highest_filled": -8.15, "lowest_empty": -1.93}, "HSE06-D3(BJ)": {"highest_filled": -9.09, "lowest_empty": -1.75}}}}, "precursor_on_the_clean_surfaces": {"Mo(110)": {"cell": "1.12 nm², 64 atoms before the gas, 3×3 k-points and 540 eV", "doubts": ["Some of these results are doubtful; see the notes after them."], "whole_molecule": {"held_by": "9 bonds between its C and the face's Mo, 4 bonds between its Mo and the face's Mo and 5 bonds between its O and the face's Mo", "shortest_distances_Å": {"its C to the face's Mo": 2.02, "its Mo to the face's Mo": 2.69, "its O to the face's Mo": 2.12}, "its_most_stretched_bond": "Mo–C, by 22%", "bader_charge_of_the_bound_molecule_e": -3.18, "binding_energy_eV": {"r²SCAN+rVV10": -5.35, "rev-vdW-DF2": -4.77, "optB88-vdW": -4.51, "spread": "0.84 eV (16%)"}, "vibrations": "calculated", "desorption": {"log10_prefactor_per_second_at_250_C": 20.0, "log10_rate_constant_per_second": {"r²SCAN+rVV10": [-44.3, -32.0, -23.7], "rev-vdW-DF2": [-37.4, -26.4, -19.0], "optB88-vdW": [-34.3, -23.9, -16.9], "spread": [10.0, 8.1, 6.8]}}}, "fastest_reaction_by_r²SCAN+rVV10_at_250_C": {"equation": "Mo(CO)₆ → Mo(CO)₅* + CO*", "doubts": ["Some of these results are doubtful; see the notes after them."], "sort": "scission of its Mo–CO bond", "lengths_at_its_top_Å": {"Mo–C, parting": 2.7}, "bader_charge_of_the_gas's_atoms_at_its_end_e": -3.06, "reaction_energy_eV": {"r²SCAN+rVV10": -5.92, "rev-vdW-DF2": -5.3, "optB88-vdW": -5.03, "spread": "0.89 eV (15%)"}, "vibrations": "calculated", "log10_prefactor_per_second_at_250_C": 12.5, "notes_on_the_results": {"doubts": ["One of its bonds parts where no saddle was located, so its saddle is that of another stage.", "Its reaction energy is that of a lower form of the product, to which no way was calculated."]}}, "notes_on_the_results": {"doubts": ["The bound molecule has a bond far longer than in the gas (Mo–C, by 22%), so it's only loosely called whole."]}}, "SiO₂": {"cell": "1.45 nm², 101 atoms before the gas, 1×1 k-points and 540 eV", "whole_molecule": {"held_by": "2 hydrogen bonds between its O and the face's H", "shortest_distances_Å": {"its O to the face's H": 1.9}, "bader_charge_of_the_bound_molecule_e": 0.0, "binding_energy_eV": {"r²SCAN+rVV10": -0.76, "rev-vdW-DF2": -0.64, "optB88-vdW": -0.95, "HSE06-D3(BJ)": -0.89, "ωB97M-V": -0.78, "spread": "0.31 eV (41%)"}, "vibrations": "calculated", "desorption": {"log10_prefactor_per_second_at_250_C": 17.6, "log10_rate_constant_per_second": {"r²SCAN+rVV10": [9.9, 11.4, 12.3], "rev-vdW-DF2": [11.3, 12.5, "at once"], "optB88-vdW": [7.5, 9.5, 10.8], "HSE06-D3(BJ)": [8.3, 10.1, 11.3], "ωB97M-V": [9.6, 11.1, 12.2], "spread": [3.8, 3.0, null]}}}, "fastest_reaction_by_r²SCAN+rVV10_at_250_C": {"equation": "Mo(CO)₆ → Mo(CO)₅* + CO", "sort": "loss of its CO to the gas", "lengths_at_its_top_Å": {"Mo–C, parting": 3.02, "Mo–O, forming": 2.88}, "reaction_energy_with_the_by_product_in_the_gas_eV": {"r²SCAN+rVV10": 0.25, "rev-vdW-DF2": 0.41, "optB88-vdW": 0.06, "HSE06-D3(BJ)": 0.16, "ωB97M-V": 0.05, "spread": "0.36 eV (144%)"}, "desorption_barrier_of_the_by_product_eV": {"r²SCAN+rVV10": 0.11, "rev-vdW-DF2": 0.09, "optB88-vdW": 0.14, "HSE06-D3(BJ)": 0.12, "ωB97M-V": 0.11, "spread": "0.05 eV (45%)"}, "vibrations": "calculated", "log10_prefactor_per_second_at_250_C": 13.3}}}, "inhibitor_on_the_clean_surfaces": {"Mo(110)": {"cell": "1.12 nm², 64 atoms before the gas, 3×3 k-points and 510 eV", "whole_molecule": {"held_by": "1 bond between its N and the face's Mo", "shortest_distances_Å": {"its N to the face's Mo": 2.3}, "bader_charge_of_the_bound_molecule_e": -0.02, "binding_energy_eV": {"r²SCAN+rVV10": -1.66, "rev-vdW-DF2": -1.5, "optB88-vdW": -1.57, "spread": "0.16 eV (10%)"}, "vibrations": "calculated", "desorption": {"log10_prefactor_per_second_at_250_C": 17.9, "log10_rate_constant_per_second": {"r²SCAN+rVV10": [-1.1, 2.6, 5.0], "rev-vdW-DF2": [0.8, 4.1, 6.3], "optB88-vdW": [0.1, 3.5, 5.8], "spread": [1.9, 1.5, 1.3]}}}, "fastest_reaction_by_r²SCAN+rVV10_at_250_C": {"equation": "BuNH₂ → C₄H₁₀N* + H*, by C–H scission", "doubts": ["Some of these results are doubtful; see the notes after them."], "sort": "scission of one of its C–H bonds", "lengths_at_its_top_Å": {"C–H, parting": 1.52}, "bader_charge_of_the_gas's_atoms_at_its_end_e": -1.0, "reaction_energy_eV": {"r²SCAN+rVV10": -2.13, "rev-vdW-DF2": -1.86, "optB88-vdW": -1.8, "spread": "0.33 eV (15%)"}, "vibrations": "calculated", "log10_prefactor_per_second_at_250_C": 12.4, "notes_on_the_results": {"doubts": ["By r²SCAN+rVV10 at 250 °C its H could return within a second, so its rate holds only if that H is carried off."]}}, "other_reactions": [{"equation": "BuNH₂ → C₄H₁₀N* + H*, by N–H scission", "r²SCAN+rVV10": {"reaction_energy_eV": -2.54}}]}, "SiO₂": {"cell": "1.45 nm², 101 atoms before the gas, 1×1 k-points and 540 eV", "whole_molecule": {"held_by": "1 hydrogen bond between its N and the face's H and 1 hydrogen bond between its H and the face's O", "shortest_distances_Å": {"its N to the face's H": 1.41, "its H to the face's O": 2.0}, "bader_charge_of_the_bound_molecule_e": 0.14, "binding_energy_eV": {"r²SCAN+rVV10": -1.31, "rev-vdW-DF2": -1.29, "optB88-vdW": -1.5, "HSE06-D3(BJ)": -1.35, "ωB97M-V": -1.23, "spread": "0.27 eV (21%)"}, "vibrations": "calculated", "desorption": {"log10_prefactor_per_second_at_250_C": 18.3, "log10_rate_constant_per_second": {"r²SCAN+rVV10": [3.4, 6.2, 8.2], "rev-vdW-DF2": [3.6, 6.5, 8.3], "optB88-vdW": [1.1, 4.4, 6.6], "HSE06-D3(BJ)": [2.9, 5.8, 7.8], "ωB97M-V": [4.3, 7.0, 8.8], "spread": [3.2, 2.6, 2.2]}}}, "fastest_reaction_by_r²SCAN+rVV10_at_250_C": {"equation": "OH* + BuNH₂ → C₄H₁₀N* + H₂O", "doubts": ["Some of these results are doubtful; see the notes after them."], "sort": "condensation of its N–H with the face's O–H group", "lengths_at_its_top_Å": {"N–H, parting": 1.24, "O–H, parting": 1.53, "Si–N, forming": 1.81, "H–O, forming": 1.24}, "reaction_energy_with_the_by_product_in_the_gas_eV": {"r²SCAN+rVV10": 0.26, "rev-vdW-DF2": 0.23, "optB88-vdW": 0.15, "HSE06-D3(BJ)": 0.19, "ωB97M-V": 0.23, "spread": "0.11 eV (42%)"}, "the_same_with_the_product_settled_to_a_lower_form_which_the_rates_do_not_use_eV": {"r²SCAN+rVV10": 0.15, "rev-vdW-DF2": 0.1, "optB88-vdW": -0.06, "HSE06-D3(BJ)": 0.05, "ωB97M-V": 0.1, "spread": "0.21 eV (140%)"}, "desorption_barrier_of_the_by_product_eV": {"r²SCAN+rVV10": 0.5, "rev-vdW-DF2": 0.47, "optB88-vdW": 0.53, "HSE06-D3(BJ)": 0.46, "ωB97M-V": 0.46, "spread": "0.07 eV (14%)"}, "vibrations": "calculated", "log10_prefactor_per_second_at_250_C": 12.5, "notes_on_the_results": {"doubts": ["Another proposed path, which might be lower, came to nothing in DFT."]}}, "other_reactions": [{"equation": "BuNH₂ → C₄H₁₀N* + H*, by N–H scission, opening one of the face's Si–O bonds", "r²SCAN+rVV10": {"reaction_energy_eV": -0.61}, "notes_on_the_results": {"doubts": ["At 250 °C its product mostly falls back."]}}]}}, "inhibitor_layers": {"Mo(110)": {"form": "a layer of C₄H₁₀N from BuNH₂, held by N–Mo bonds (BuNH₂ → C₄H₁₀N* + ½ H₂)", "molecules_in_the_cell": 9, "molecules_per_nm2": 5.9, "height_Å": 7.3, "bonds_to_the_face": {"N–Mo": {"for_each_molecule": 2.0, "mean_Å": 2.19}}, "share_of_the_face_hidden_from_above": 1.0, "widest_opening_from_above_Å": 0.1, "widest_opening_with_one_missing_Å": 0.8, "energy_of_adding_the_first_eV": {"r²SCAN+rVV10": -1.77, "rev-vdW-DF2": -1.66, "optB88-vdW": -1.71, "spread": "0.11 eV (6%)"}, "loss_by_heat": {"equation": "C₄H₁₀N* → C₄H₉* + HN*", "doubts": ["Some of these results are doubtful; see the notes after them."], "reaction_energy_eV": {"r²SCAN+rVV10": -0.58, "rev-vdW-DF2": -0.39, "optB88-vdW": -0.3, "spread": "0.28 eV (48%)"}, "vibrations": "calculated and estimated", "log10_rate_of_crossing_its_top_per_molecule_per_second": {"r²SCAN+rVV10": [-1.7, 1.2, 3.3], "rev-vdW-DF2": [-1.0, 1.8, 3.8], "optB88-vdW": [-1.3, 1.5, 3.5], "spread": [0.7, 0.6, 0.5]}, "notes_on_the_results": {"doubts": ["In C₄H₁₀N* → C₄H₉* + HN* nothing was followed to the gas. Its products were reached by no joined path, and may still lie far above their lowest places. So the molecule may decompose nearly as fast as it crosses that top.", "Its reaction energy is that of a lower form of the product, to which no way was calculated.", "The layer is crowded, in that its weakest molecule gains 0.5 eV less than a lone one in r²SCAN+rVV10. Any one molecule's loss can relieve that, so a fast loss may only thin the layer.", "The products of C₄H₁₀N* → C₄H₉* + HN* were found at another of the layer's molecules than its top, and are listed with the first one's numbers."]}}}, "SiO₂": {"form": "a layer of C₄H₁₀N from BuNH₂, held by N–Si bonds, in place of some of the face's OH (BuNH₂ + OH* → C₄H₁₀N* + H₂O)", "molecules_in_the_cell": 5, "molecules_per_nm2": 3.4, "height_Å": 3.7, "bonds_to_the_face": {"N–Si": {"for_each_molecule": 1.0, "mean_Å": 1.7}}, "hydrogen_bonds": {"the face's O–H to its N": {"for_each_molecule": 0.2, "mean_Å": 1.83}, "its N–H to the face's O": {"for_each_molecule": 0.2, "mean_Å": 1.93}}, "share_of_the_face_hidden_from_above": 0.85, "widest_opening_from_above_Å": 2.6, "widest_opening_with_one_missing_Å": 2.5, "face's_protons_left_in_the_cell": {"O–H": 1}, "energy_of_adding_the_first_eV": {"r²SCAN+rVV10": 0.05, "rev-vdW-DF2": -0.01, "optB88-vdW": -0.16, "HSE06-D3(BJ)": -0.09, "ωB97M-V": -0.04, "spread": "0.21 eV"}, "notes_on_the_results": {"doubts": ["By r²SCAN+rVV10 this form wouldn't be taken up in 100 s at 100 Pa and then stay for a second, between 100 and 300 °C, so the layer may not form.", "At 200 °C, with the inhibitor at 100 Pa and what it gives off at 0.1 Pa, this layer's free energy is about 0.4 eV a cell above that of a layer of 1 molecule, by r²SCAN+rVV10 and a lone molecule's thermal terms. So it would fill only with more of the inhibitor, or less of that gas."]}}}, "precursor_on_a_full_layer": {"Mo(110)": {"note": "These take the layer as given, though r²SCAN+rVV10 doesn't show it to stay at 250 or 350 °C.", "cell": "1.54 nm², with 223 atoms in the slab and its layer, 2×2 k-points and a cutoff of 540 eV", "not_searched": ["No attack on the inhibitor was searched, since none of the usual sorts suits it and this precursor."], "whole_molecule": {"held_by": "no bond or hydrogen bond, going by distances", "shortest_distances_Å": {"its O to an inhibitor's H": 2.6}, "height_of_its_Mo_above_the_undisturbed_layer's_highest_heavy_atom_Å": 3.6, "bader_charge_of_the_bound_molecule_e": -0.08, "binding_energy_eV": {"r²SCAN+rVV10": -0.4, "rev-vdW-DF2": -0.31, "optB88-vdW": -0.5, "spread": "0.19 eV (48%)"}, "vibrations": "estimated", "desorption": {"log10_rate_constant_per_second": {"r²SCAN+rVV10": ["at once", "at once", "at once"], "rev-vdW-DF2": ["at once", "at once", "at once"], "optB88-vdW": [11.8, 12.7, "at once"]}}}}, "SiO₂": "It wasn't calculated, since this layer isn't shown to stay at any of these temperatures, by any of the methods."}, "precursor_on_a_layer_with_one_molecule_missing": {"Mo(110)": {"note": "These take the layer as given, though r²SCAN+rVV10 doesn't show it to stay at 250 or 350 °C.", "cell": "1.54 nm², with 208 atoms in the slab and its layer, 2×2 k-points and a cutoff of 540 eV", "not_searched": ["No attack on the inhibitor was searched, since none of the usual sorts suits it and this precursor.", "The products of scission of its Mo–CO bond didn't keep their bonds as DFT relaxed them."], "whole_molecule": {"held_by": "no bond or hydrogen bond, going by distances", "shortest_distances_Å": {"its O to an inhibitor's H": 2.58}, "height_of_its_Mo_above_the_undisturbed_layer's_highest_heavy_atom_Å": 2.1, "bader_charge_of_the_bound_molecule_e": -0.07, "binding_energy_eV": {"r²SCAN+rVV10": -0.53, "rev-vdW-DF2": -0.4, "optB88-vdW": -0.66, "spread": "0.26 eV (49%)"}, "vibrations": "estimated", "desorption": {"log10_prefactor_per_second_at_250_C": 16.4, "log10_rate_constant_per_second": {"r²SCAN+rVV10": [11.4, 12.4, 13.0], "rev-vdW-DF2": ["at once", "at once", "at once"], "optB88-vdW": [9.9, 11.1, 12.0]}}}, "notes_on_the_results": {"doubts": ["The whole precursor binds more strongly once it has entered between the inhibitors, which is listed as a reaction."]}}, "SiO₂": "It wasn't calculated, since this layer isn't shown to stay at any of these temperatures, by any of the methods."}, "comparison": {"about": "These are calculated steps on ideal slabs, and no forecast of whether or where a film grows, even where the methods agree. A rule that we built on such steps called 22 of 50 published cases of selective deposition rightly (44%), where always saying “no selectivity” gets 25. What follows comes from the same states as the rates above. The precursor's uptake is how often an empty site gains it for at least a second. Where the bound molecule stays that long, every collision is assumed to count, less any that a calculated saddle before that state turns back. Otherwise it's the collisions times the chance of its likeliest reaction that leaves its central atom there. It has a range where a product can fall back or carry that atom off, or where the whole molecule, if it ignored its neighbours, would fill most sites but leaves within a second, as the further step that uses that state up takes a second or no time. Where r²SCAN+rVV10 has a by-product leave within that second, its calculated exit is the further step, and gives no range. By our own criterion the inhibitor stays where a lone molecule takes the layer's form within 100 s at 100 Pa, and then can't return to the gas within a second. A form that loses an H to a metal, or an acidic one to a bare metallic nitride's N or a metal's adsorbed O (whose hop to the metal is assumed), stays instead unless it's over 0.2 eV uphill in free energy, with that H adsorbed or gone as H₂ at 0.1 Pa, and always where we lack the H's energy. The layer is then taken to be complete, unless heat removes one of its molecules, or takes one over the top of a scission on a metal (other than a β hydrogen's), within a second, which may only thin it, and the precursor then has no rate. Nor has it where a form that wouldn't last crosses such a top, or loses one of two fragments other than H, sooner than it returns to the gas. Otherwise, where no form stays the surface is taken to be clean, though a few molecules may still break there, and where only another form does, whose layer wasn't calculated, the precursor has no rate. A layer is full by our own cut-off on what a further molecule gains, and a missing molecule's site is as it was before the inhibitor came. Further bonds, cross-links and reactions of a molecule's leftover ligands are left out, and only a few sorts of loss were searched. A form that has given off a by-product is assumed not to return, though on a hydroxylated oxide it might, by taking a neighbouring OH's proton.", "the_inhibitor's_fate": {"Mo(110)": {"r²SCAN+rVV10": ["stays but loses a further H", "thins or decomposes", "thins or decomposes"], "rev-vdW-DF2": ["stays but loses a further H", "thins or decomposes", "thins or decomposes"], "optB88-vdW": ["stays but loses a further H", "thins or decomposes", "thins or decomposes"]}, "SiO₂": {"r²SCAN+rVV10": ["reacts too slowly to stay", "reacts too slowly to stay", "reacts too slowly to stay"], "rev-vdW-DF2": ["reacts too slowly to stay", "reacts too slowly to stay", "reacts too slowly to stay"], "optB88-vdW": ["reacts too slowly to stay", "reacts too slowly to stay", "reacts too slowly to stay"], "HSE06-D3(BJ)": ["reacts too slowly to stay", "reacts too slowly to stay", "reacts too slowly to stay"], "ωB97M-V": ["reacts too slowly to stay", "reacts too slowly to stay", "reacts too slowly to stay"]}}, "log10_of_the_precursor's_uptake_on_Mo(110)_over_that_on_SiO₂": {"without the inhibitor": {"r²SCAN+rVV10": [9.9, 8.8, 8.1], "rev-vdW-DF2": [11.6, 10.3, 9.3], "optB88-vdW": [7.1, 6.6, 6.2], "spread": [4.5, 3.7, 3.1]}}, "at_250_C": {"the inhibitor": "By r²SCAN+rVV10, on Mo(110) the inhibitor thins or decomposes, and on SiO₂ it reacts too slowly to stay. On Mo(110) heat breaks up a better-held molecule of the layer in very roughly 10^-1 s (C₄H₁₀N* → C₄H₉* + HN*, -0.6 eV), though its fragments may rejoin. What that leaves can differ from the calculated gap. On SiO₂ the inhibitor would react in about 10^4.1 s, so a longer dose or a slightly lower barrier would leave some of it.", "without the inhibitor": "By r²SCAN+rVV10, on Mo(110) the precursor binds by 5.4 eV and stays, and is assumed to be taken up at every collision, which is an upper limit, as any barrier on its way in is left out. On Mo(110) its bound state already has a bond far longer than in the gas, and so is partly reacted. On SiO₂ the precursor is taken up by reacting (Mo(CO)₆ → Mo(CO)₅* + CO), at about 10^-5 s⁻¹. Its calculated uptake is at least tenfold faster on Mo(110) by all 3 methods."}}, "run_times": {"about": "Measured hours of all the calculations that this pair draws on, most of which other records share. A card is a GPU.", "programs": ["dft", "dft", "PET-MAD-S 1.6.0", "simple-dftd3 1.7"], "r²SCAN+rVV10": {"core_hours": 2169.67}, "rev-vdW-DF2": {"core_hours": 211.71}, "optB88-vdW": {"core_hours": 183.66}, "HSE06-D3(BJ)": {"core_hours": 1.36, "card_hours": 0.11}, "ωB97M-V": {"core_hours": 20.85, "card_hours": 0.17}, "searches, and other runs": {"core_hours": 684.88, "card_hours": 0.26}}}